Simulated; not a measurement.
{"material": "amorphous Ta₇₃Y₂₇ oxide", "family": "amorphous high-κ oxides", "design": {"base": "Ta", "second": "Y", "second_percent": 27, "third": null, "third_percent": 0, "fourth": null, "fourth_percent": 0, "nitrogen": 0}, "nominal_atomic_percent": {"O": 69.04, "Ta": 22.6, "Y": 8.36}, "method": "One cell of this glass, which learned potentials quenched from the melt and DFT then relaxed. One cell's values scatter about the glass's. Springs kept the hot anions from pairing. So fast a quench leaves more disorder than a real glass has, and the composition may really crystallise or unmix. VASP then calculated the cells in r²SCAN+rVV10 at one k-point, without spin. A cell counts as relaxed if no force is over 0.15 eV/Å. A learned potential proposes how the ions follow a strain or a field, and directions in which it slides are pinned. That can leave one cell's modulus a fifth too high. The moduli are Voigt's averages, an upper bound. Neighbours are counted within 1.32 times the cation's usual distance to its three nearest anions, and their means are over the cations. The mean bond length averages each kind of bond's median. The formation energy is from the elements' crystals and molecules, whose runs had their own cutoff and k-meshes, with no correction. The electrons' responses are plain r²SCAN's. The spectrum is of independent electrons on a finer mesh, with the empty bands raised by HSE06's shift. Tauc's line is fitted where α is 30,000 to 200,000 per cm, and no gap is given where it ends well below the cells' lowest transitions. The index is at 633 nm, from ε∞ in a finite field, with that spectrum's dispersion.", "check_against_measurements": {"summary": "Against measurements on dense films and bulk glasses of oxides and oxynitrides, this method's mean error, and its root-mean-square error in a change, were: density 1% low and 5% (45 cases); Young's modulus 18% low and 21% (29 cases); index 1% high and 3% (34 cases); dielectric constant κ 3% low and 37% (76 cases); Tauc gap 13% low and 23% (31 cases, and 1 with no value). Over amorphous materials of all sorts, they were 1% high and 2% for 50 bond lengths, and 1% high and 13% for 53 coordination numbers. No formation energy or thermal conductivity was compared.", "properties": {"density": {"bar": "met", "least_change_taken_as_resolved": "12%"}, "Young's modulus": {"bar": "missed, with an error in a change of 21% (23% among films), against a bar of 11% and 64% for predicting no change", "least_change_taken_as_resolved": "26%"}, "refractive index": {"bar": "missed, with an error in a change of 4.1% among films, against a bar of 3.5% and 19% for predicting no change", "least_change_taken_as_resolved": "7%"}, "dielectric constant κ": {"bar": "missed, with an error in a change of 37% (45% among films), against a bar of 15% and 90% for predicting no change", "least_change_taken_as_resolved": "57%"}, "Tauc gap": {"bar": "missed, with an error in a change of 23%, against a bar of 9% and 39% for predicting no change", "least_change_taken_as_resolved": "26%"}, "mean bond length": {"bar": "missed, with an error in a change of 2.7% among films, against a bar of 2% and 22% for predicting no change", "least_change_taken_as_resolved": "4%"}, "mean coordination number": {"bar": "missed, with an error in a change of 13% (15% among films), against a bar of 10% and 69% for predicting no change", "least_change_taken_as_resolved": "17%"}}}, "atoms_in_the_cell": {"O": 71, "Ta": 23, "Y": 9}, "density_g_per_cm3": 7.073, "youngs_modulus_gpa": 92.599, "mean_coordination": 5.938, "mean_bond_length_angstrom": 2.075, "formation_energy_ev_per_atom": -3.259, "static_dielectric_constant": 17.541, "refractive_index": 2.044, "tauc_gap_ev": 4.885, "bulk_modulus_gpa": 73.05, "shear_modulus_gpa": 35.927, "electronic_dielectric_constant": 4.026, "hse06_gap_between_levels_at_gamma_ev": 4.785, "failures": [], "structure_from_the_learned_potential": {"cubic_cell_side_angstrom": 11.317, "positions_angstrom": {"O": [[6.825, 10.568, 0.643], [8.353, 11.196, 6.701], [3.75, 10.932, 4.231], [10.216, 1.274, 2.104], [5.918, 1.478, 3.65], [1.512, 3.614, 6.65], [2.288, 5.037, 10.904], [6.322, 7.443, 0.116], [5.061, 4.258, 4.499], [2.661, 0.186, 6.887], [4.618, 9.371, 10.463], [1.419, 6.069, 8.077], [0.886, 9.887, 9.221], [0.76, 1.699, 9.083], [7.457, 5.737, 3.43], [8.234, 5.395, 9.261], [8.73, 0.699, 4.344], [1.568, 9.569, 3.116], [9.051, 7.19, 1.622], [10.131, 6.481, 7.828], [2.21, 1.282, 2.307], [4.262, 9.538, 1.994], [10.08, 9.331, 5.187], [0.005, 5.909, 5.654], [4.195, 5.947, 7.559], [9.211, 3.391, 0.095], [0.802, 7.292, 1.901], [9.907, 3.726, 6.851], [3.11, 8.001, 8.704], [0.303, 2.727, 0.35], [9.833, 0.806, 10.44], [11.29, 4.248, 9.143], [3.925, 2.509, 8.168], [3.06, 10.998, 9.25], [6.598, 2.441, 11.075], [0.946, 8.235, 6.308], [11.264, 4.087, 2.801], [6.492, 8.309, 2.495], [5.576, 0.93, 9.323], [0.199, 0.165, 4.321], [6.973, 8.183, 6.007], [7.398, 5.289, 6.581], [1.991, 9.956, 0.537], [9.127, 6.973, 5.022], [3.519, 2.436, 10.889], [5.407, 1.225, 6.386], [5.404, 6.863, 4.664], [7.378, 4.998, 0.75], [6.503, 10.423, 5.176], [5.292, 5.669, 2.127], [4.343, 2.733, 2.137], [2.644, 4.863, 2.785], [11.274, 11.246, 6.943], [6.58, 3.412, 8.557], [8.824, 2.827, 9.098], [6.767, 7.613, 8.627], [0.851, 7.741, 10.459], [5.439, 4.655, 10.266], [10.821, 5.769, 11.299], [3.499, 8.557, 5.901], [7.595, 2.519, 6.051], [5.381, 10.125, 7.542], [3.185, 7.709, 0.177], [9.055, 8.571, 7.454], [10.653, 9.511, 1.048], [2.776, 5.822, 5.348], [3.128, 2.347, 4.794], [9.287, 7.975, 10.396], [3.283, 7.474, 3.256], [7.596, 10.113, 9.021], [8.392, 3.202, 2.815]], "Ta": [[4.171, 5.683, 3.617], [0.895, 5.806, 10.076], [4.482, 0.422, 7.804], [4.903, 2.784, 9.81], [7.264, 6.52, 5.195], [0.188, 4.69, 7.192], [9.971, 3.044, 1.916], [8.575, 7.254, 8.883], [2.845, 7.095, 6.898], [2.556, 9.211, 10.157], [5.637, 9.2, 0.725], [10.607, 7.771, 0.574], [2.463, 8.446, 1.84], [10.589, 2.437, 10.116], [3.749, 1.384, 3.419], [8.056, 3.655, 7.382], [1.305, 0.116, 8.306], [7.553, 4.005, 10.444], [10.052, 11.147, 5.41], [7.277, 9.712, 7.248], [6.954, 0.904, 5.084], [7.247, 6.694, 1.751], [10.422, 7.646, 6.256]], "Y": [[2.358, 3.32, 1.166], [3.705, 3.784, 6.326], [0.514, 11.18, 1.992], [5.043, 9.057, 4.232], [6.297, 3.591, 2.564], [0.907, 5.79, 3.605], [4.914, 6.813, 9.641], [7.641, 0.437, 10.35], [1.901, 10.12, 5.209]]}}, "structure_relaxed_by_dft": {"cubic_cell_side_angstrom": 11.271, "positions_angstrom": {"O": [[6.809, 10.58, 0.621], [8.331, 11.201, 6.674], [3.737, 10.898, 4.225], [10.106, 1.22, 2.088], [5.881, 1.47, 3.587], [1.531, 3.593, 6.666], [2.358, 5.014, 10.814], [6.291, 7.433, 0.111], [5.064, 4.244, 4.486], [2.647, 0.183, 6.85], [4.594, 9.372, 10.399], [1.398, 6.04, 8.055], [0.884, 9.842, 9.143], [0.806, 1.75, 9.075], [7.435, 5.7, 3.411], [8.231, 5.299, 9.179], [8.69, 0.717, 4.297], [1.557, 9.543, 3.097], [9.023, 7.144, 1.653], [10.081, 6.433, 7.781], [2.193, 1.275, 2.286], [4.238, 9.564, 1.961], [10.108, 9.32, 5.181], [11.265, 5.859, 5.636], [4.138, 5.867, 7.545], [9.16, 3.346, 0.106], [0.818, 7.275, 1.914], [9.883, 3.615, 6.883], [3.088, 7.979, 8.647], [0.283, 2.696, 0.385], [9.871, 0.742, 10.375], [11.209, 4.242, 9.142], [3.881, 2.473, 8.158], [3.043, 10.987, 9.218], [6.552, 2.413, 11.074], [0.979, 8.156, 6.287], [11.24, 4.009, 2.824], [6.471, 8.317, 2.482], [5.564, 0.915, 9.283], [0.224, 0.206, 4.29], [6.954, 8.162, 5.976], [7.398, 5.284, 6.576], [1.975, 9.929, 0.517], [9.098, 6.968, 4.976], [3.473, 2.354, 10.871], [5.383, 1.251, 6.341], [5.388, 6.84, 4.653], [7.366, 4.995, 0.738], [6.489, 10.408, 5.169], [5.279, 5.678, 2.113], [4.299, 2.759, 2.122], [2.622, 4.895, 2.73], [11.207, 0.021, 6.924], [6.517, 3.371, 8.521], [8.738, 2.722, 9.095], [6.691, 7.505, 8.607], [0.835, 7.711, 10.424], [5.411, 4.604, 10.251], [10.838, 5.7, 0.074], [3.504, 8.522, 5.876], [7.55, 2.561, 5.995], [5.343, 10.079, 7.493], [3.189, 7.681, 0.157], [9.015, 8.533, 7.424], [10.596, 9.458, 1.069], [2.769, 5.805, 5.292], [3.097, 2.367, 4.763], [9.243, 7.867, 10.364], [3.335, 7.489, 3.234], [7.557, 10.044, 8.97], [8.351, 3.192, 2.829]], "Ta": [[4.144, 5.663, 3.616], [0.91, 5.775, 10.052], [4.457, 0.429, 7.757], [4.861, 2.736, 9.805], [7.234, 6.483, 5.162], [0.175, 4.654, 7.177], [9.926, 3.003, 1.922], [8.51, 7.199, 8.831], [2.817, 7.073, 6.867], [2.552, 9.205, 10.097], [5.622, 9.206, 0.708], [10.561, 7.715, 0.589], [2.469, 8.428, 1.829], [10.55, 2.419, 10.078], [3.728, 1.389, 3.398], [8.022, 3.64, 7.383], [1.293, 0.155, 8.274], [7.502, 3.969, 10.409], [10.03, 11.152, 5.376], [7.245, 9.703, 7.172], [6.929, 0.948, 5.039], [7.196, 6.684, 1.746], [10.374, 7.617, 6.227]], "Y": [[2.328, 3.319, 1.168], [3.718, 3.766, 6.323], [0.496, 11.145, 1.954], [5.038, 9.032, 4.21], [6.269, 3.583, 2.502], [0.866, 5.748, 3.592], [4.839, 6.754, 9.64], [7.667, 0.443, 10.267], [1.89, 10.074, 5.18]]}}, "run_times": ["melt and quench on the learned potential PET-MAD-S 1.6 (with VASP's single points, to correct its pressure), 6 runs (97 to 103 atoms): 7,877 to 10,330 s each on 4 vCPUs (AMD EPYC).", "r²SCAN+rVV10 relaxation in VASP, 6 runs (97 to 103 atoms): 446 to 1,609 s each on 16 vCPUs (AMD EPYC, Intel Xeon).", "r²SCAN response to a field in VASP, 4 runs (97 to 103 atoms): 1,902 to 3,123 s each on 16 vCPUs (AMD EPYC).", "r²SCAN+rVV10 force constants in VASP, 4 runs (97 to 103 atoms): 515 to 903 s each on 16 vCPUs (AMD EPYC).", "r²SCAN+rVV10 elastic constants in VASP, 5 runs (97 to 103 atoms): 842 to 2,065 s each on 16 vCPUs (AMD EPYC, Intel Xeon).", "HSE06 levels in VASP, 4 runs (97 to 103 atoms): 240 to 441 s each on 16 vCPUs (AMD EPYC, Intel Xeon).", "r²SCAN optical spectrum in VASP, 4 runs (97 to 103 atoms): 572 to 1,312 s each on 16 vCPUs (AMD EPYC, Intel Xeon).", "r²SCAN+rVV10 elastic constants in VASP, with no result: 1,283 s on 16 vCPUs (AMD EPYC)."]}